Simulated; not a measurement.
{"formula": "K2Hg3Ge2S8", "space_group": "Aea2", "property": "band gap under pressure", "method": {"name": "r²SCAN+rVV10, from cells of slightly less and more volume with the shape and atoms relaxed, at 0 K", "program": "dft", "known_error": "In our tests of r²SCAN on nine mostly stiff crystals without moments, the gap's dE/d ln V was on average 1.0 eV from the measured one and its dE/dP 7 meV per GPa, though a soft crystal's error per GPa can be many times that."}, "notes": ["The slopes leave out spin–orbit coupling, which can change them.", "The remaining notes are on the crystal's structure and ground state.", "The gap in r²SCAN+rVV10 is typically 20 to 30% too narrow, by our tests."], "values": {"gap_slope_with_pressure_meV_per_GPa": -109, "gap_slope_with_log_volume_eV": 2.54, "least_direct_gap_slope_with_log_volume_eV": 3.41, "hydrostatic_bulk_modulus_GPa": 23.2}, "structure": {"cell": {"a": 19.219, "b": 9.723, "c": 8.176}, "sites": [["K", "8b", 0.1185, 0.207, 0], ["Hg", "4a", 0, 0, 0.3578], ["Hg", "8b", 0.2447, 0.4598, 0.1827], ["Ge", "8b", 0.1327, 0.2148, 0.5027], ["S", "8b", 0.0346, 0.233, 0.3553], ["S", "8b", 0.123, 0.0233, 0.6519], ["S", "8b", 0.1321, 0.4055, 0.6549], ["S", "8b", 0.2266, 0.211, 0.3545]], "relaxed_in": "r²SCAN+rVV10", "starting_structure": "a measured one from the Crystallography Open Database"}, "ground_state": {"method": "r²SCAN+rVV10", "program": "dft", "energy_above_hull_meV_per_atom": 0, "band_gap_eV": 1.72, "band_gap_with_spin_orbit_eV": 1.71, "magnetic_order": "none"}, "notes_on_the_results": {"notes": ["With 2% less and more volume (steps of 0.02 in ln V), and the shape and atoms relaxed, the pressure changes by +0.49 and −0.44 GPa, which is a bulk modulus of 23.2 GPa. Each 1% of volume changes a by 0.26%, b by 0.22% and c by 0.52%.", "The r²SCAN+rVV10 gap changes by −52 meV when squeezed and by +50 meV when stretched, so dE/d ln V is 2.54 eV and dE/dP is −109.3 meV per GPa.", "The least direct gap changes by −68 meV when squeezed and by +69 meV when stretched, so its dE/d ln V is 3.41 eV and its dE/dP is −147.1 meV per GPa."]}, "run_times": {"this_property": ["r²SCAN+rVV10 relaxation in a fixed cell, 6 runs (30 atoms, 50 k-points): from 48 s (1 step) to 1.7 min (5 steps) on 16 vCPUs (Intel Xeon), summing to 8.0 min.", "r²SCAN+rVV10 single point with band energies, 3 runs (30 atoms, 16 k-points, bands at 35 k-points): 26 to 45 s each on 16 vCPUs (Intel Xeon), summing to 1.8 min.", "Together these used 2.6 vCPU-hours."]}}